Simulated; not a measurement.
{"formula": "NaLiSnAs2", "space_group": "C2/m", "property": "Bader charges", "method": {"name": "r²SCAN+rVV10, with Bader's analysis of the density", "program": "our DFT code", "known_error": "In our tests on over 100 crystals, our DFT code's and VASP's mean charges of an element differed by 0.01 e in the median, and by about 0.3 e at most, in perchlorates, where our DFT code's match a calculation with all the electrons."}, "notes": ["Sites are numbered by element in the order of the structure's list, and are given only where an element's atoms differ by 0.05 e or more.", "A Bader charge is not an oxidation state: in a salt it's usually smaller, and in an alloy it also counts how the atoms share the space.", "Our own script averages the atoms' charges, and gives any maximum of the density on a bond between two like atoms of a non-metal or metalloid to those atoms.", "The values leave out spin–orbit coupling."], "caution": "The crystal's structure or ground state is in some doubt; see the notes after the results.", "structure": {"cell": {"a": 13.709, "b": 4.231, "c": 8.736, "beta": 102.91}, "sites": [["Na", "4i", 0.1366, 0, 0.1807], ["Li", "4i", 0.1878, 0, 0.5694], ["Sn", "4i", 0.4304, 0, 0.3032], ["As", "4i", 0.1535, 0, 0.8559], ["As", "4i", 0.3768, 0, 0.5818]], "relaxed_in": "r²SCAN+rVV10", "starting_structure": "a calculated one from the Alexandria database"}, "values": {"mean_charges_e": {"Na": 0.84, "Li": 0.86, "Sn": 0.68, "As": -1.19}, "charges_of_unlike_sites_e": {"As1": -1.01, "As2": -1.38}, "mean_basin_volumes_Å3": {"Na": 11.5, "Li": 3.5, "Sn": 26.5, "As": 40.8}}, "ground_state": {"method": "r²SCAN+rVV10", "program": "our DFT code", "energy_above_hull_meV_per_atom": 41, "magnetic_order": "none"}, "notes_on_the_results": {"notes": ["The remaining notes are on the crystal's structure and ground state.", "In r²SCAN+rVV10, a gap as narrow as this crystal's is often half the real one, or less."]}, "run_times": {"this_property": ["Our DFT code, r²SCAN+rVV10 single point with Bader charges (10 atoms, 200 k-points): 14 s on 16 vCPUs (Intel Xeon)."]}}